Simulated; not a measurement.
{"formula": "Ba2CdS2F2", "space_group": "P-4m2", "property": "spin–orbit splittings at the band edges", "method": {"name": "r²SCAN with spin–orbit coupling", "program": "dft", "known_error": "In our tests on 11 semiconductors with no atom heavier than tellurium, r²SCAN's split-off energies were typically 5% under the measured ones (in Carrier and Wei, arXiv:cond-mat/0403409), while its gaps are usually too narrow, and its spin splittings have had only one test against measurement (Sakano et al., arXiv:1205.3005)."}, "notes": ["The bands, and so the gap, were made self-consistent with spin–orbit coupling, with no atom moved.", "The remaining notes are on the crystal's structure and ground state.", "The gap in r²SCAN is typically 20 to 30% too narrow, by our tests."], "structure": {"cell": {"a": 4.167, "c": 9.401}, "sites": [["Ba", "2g", 0, 0.5, 0.3307], ["Cd", "1a", 0, 0, 0], ["S", "2g", 0, 0.5, 0.8347], ["F", "1c", 0.5, 0.5, 0.5], ["F", "1d", 0, 0, 0.5]], "relaxed_in": "r²SCAN", "starting_structure": "a calculated one from the Open Quantum Materials Database"}, "values": {"r²SCAN_gap_without_the_coupling_eV": 2.78, "r²SCAN_gap_with_the_coupling_eV": 2.75, "valence_top_at": "Γ", "conduction_bottom_at": "Γ", "valence_spin_splitting_meV": 0, "valence_spin_splitting_coefficient_α_eV_Å": 0.05, "conduction_spin_splitting_meV": 0, "conduction_spin_splitting_coefficient_α_eV_Å": "under 0.05"}, "ground_state": {"method": "r²SCAN", "program": "dft", "energy_above_hull_meV_per_atom": 17, "magnetic_order": "none"}, "notes_on_the_results": {"notes": ["Without the coupling, neither edge is a threefold level that lies clear of the other bands, so no split-off energy is given.", "Spins at the valence edge: the band's two branches lie within 1 meV of each other. Near Γ they part by 2αk, with a linear coefficient α of 0.05 eV Å across [0 0 1] and next to nothing along it. The two branches carry next to no spin.", "Spins at the conduction edge: the band's two branches lie within 1 meV of each other. Near Γ they have no splitting that is linear in k, or one with a coefficient under 0.05 eV Å. The fit gives about 0.007, which is too small to be resolved here."]}, "run_times": {"this_property": ["r²SCAN+SOC single point with band energies (7 atoms, 64 k-points, with a search for the band edges over many further k-points): 26 s on 16 vCPUs (Intel Xeon)."]}}